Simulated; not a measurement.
{"formula": "MgS", "space_group": "F-43m", "property": "surface energy and band edges", "of": {"face": "(1 1 0)", "termination": "MgS, with MgS at 2.00 Å beneath it as cut"}, "method": {"name": "r²SCAN on a slab, with HSE06 for the band edges that are marked so", "program": "dft", "known_error": "In our tests on ten faces, ionisation energies were on average 0.4 eV off in HSE06 and 0.8 in r²SCAN, and up to 1.1 and 1.7 too low (MgO), and seven faces' affinities 0.3 and 0.4 eV off on average, and up to 0.9 and 1.2; the surface energy is untested."}, "notes": ["The band edges are the crystal's own, and leave out the face's states in the gap.", "The cut breaks 8.8 Mg–S (2.45 Å) bonds per nm², for the two new faces together.", "The slab is bare and stoichiometric. A learned potential (PET-OMat) chose its cut and starting positions, from which r²SCAN relaxed it, with its middle held. A reconstruction may have been missed.", "The remaining notes are on the crystal's structure and ground state.", "The gap in r²SCAN is typically 20 to 30% too narrow, by our tests."], "structure": {"cell": {"a": 5.663}, "sites": [["Mg", "4a", 0, 0, 0], ["S", "4c", 0.25, 0.25, 0.25]], "relaxed_in": "r²SCAN", "starting_structure": "a calculated one from the Open Quantum Materials Database", "slab": {"atoms": 22, "thickness_A": 22.0, "surface_cell": {"a": 4.0, "b": 5.66, "gamma": 90.0}}}, "values": {"surface_energy_J_per_m2": 0.67, "ionisation_energy_eV": 6.81, "electron_affinity_eV": 2.68, "ionisation_energy_hse06_eV": 7.21, "electron_affinity_hse06_eV": 2.69, "gap_at_face_eV": 3.91, "filled_surface_states_above_valence_top_eV": 0.23, "tensile_surface_stress_averaged_over_directions_N_per_m": 0.0, "outer_atoms_move_out_from_slab_middle_A": {"Mg": -0.35, "S": 0.08}}, "ground_state": {"method": "r²SCAN", "program": "dft", "energy_above_hull_meV_per_atom": 31, "magnetic_order": "none"}, "notes_on_the_results": {"notes": ["The remaining notes are on the crystal's structure and ground state.", "The crystal lies 31 meV per atom above another structure of this formula, a measured one (COD 9008672) in space group Fm-3m."]}, "run_times": {"this_property": ["The learned potential PET-OMat, screening and relaxations of candidate slabs, 4 runs (at most 128 atoms): from 20 s (1 face) to 65 s (7 faces) on 16 vCPUs (AMD EPYC), summing to 3.1 min.", "r²SCAN relaxation in a fixed cell (16 atoms, 12 k-points, cell with vacuum, 3 steps): 16 s on 4 vCPUs (Intel Xeon 6975P-C).", "r²SCAN relaxation in a fixed cell, 7 runs (cell with vacuum): from 7 s (32 atoms, 9 k-points, 2 steps) to 45 s (64 atoms, 6 k-points, 6 steps) on 16 vCPUs (AMD EPYC), summing to 2.8 min.", "r²SCAN single point, 10 runs: from 3 s (2 atoms, 240 k-points) to 23 s (32 atoms, 16 k-points, cell with vacuum) on 4 vCPUs, summing to 2.0 min.", "r²SCAN single point, 14 runs: from 12 s (2 atoms, 4,900 k-points) to 2.5 min (64 atoms, 48 k-points, cell with vacuum) on 16 vCPUs, summing to 10 min.", "r²SCAN single point with band energies, 4 runs (cell with vacuum): from 14 s (32 atoms, 16 k-points, bands at 17 k-points) to 1.7 min (64 atoms, 6 k-points, bands at 17 k-points) on 16 vCPUs, summing to 3.6 min.", "r²SCAN single point with band energies (2 atoms, 5×5×5 k-mesh, bands at 1 k-point): 4 s on 4 vCPUs (AMD EPYC).", "HSE06 single point with band energies (2 atoms, 5×5×5 k-mesh, bands at 2 k-points): 4 s on 16 vCPUs (AMD EPYC).", "HSE06 single point, 4 runs (cell with vacuum): from 52 s (16 atoms, 9 k-points) to 7.0 min (48 atoms, 4 k-points) on 16 vCPUs, summing to 16 min.", "Together these used 9.7 vCPU-hours.", "These runs were for 5 cuts of its faces together."]}}